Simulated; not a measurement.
{"material": "amorphous Ge₆Te₇₇S₁₇", "family": "selector and phase-change alloys", "design": {"base": "Te", "second": "S", "second_percent": 17, "third": "Ge", "third_percent": 6, "fourth": null, "fourth_percent": 0}, "nominal_atomic_percent": {"Ge": 6.0, "S": 17.0, "Te": 77.0}, "method": "One cell of this glass, which learned potentials quenched from the melt and DFT then relaxed. One cell's values scatter about the glass's. The melts were cooled under a load, which was chosen to bring six trial glasses near their measured densities. So fast a quench leaves more disorder than a real glass has, and the composition may really crystallise or unmix. VASP then calculated the cells in r²SCAN+rVV10 at one k-point, without spin. A cell counts as relaxed if no force is over 0.15 eV/Å. A learned potential proposes how the ions follow a strain or a field, and directions in which it slides are pinned. That can leave one cell's modulus a fifth too high. The moduli are Voigt's averages, an upper bound. Neighbours are counted within 0.4 Å of the sum of their covalent radii but not across four-membered rings, and their means are over the atoms. The mean bond length averages each kind of bond's median. The formation energy is from the elements' crystals and molecules, whose runs had their own cutoff and k-meshes, with no correction. The electrons' responses are plain r²SCAN's. The spectrum is of independent electrons on a finer mesh, with the empty bands raised by HSE06's shift. Tauc's line is fitted where α is 100,000 to 400,000 per cm. The index is at 1550 nm, from that spectrum alone. The index leaves out the defects' absorption, below the Tauc gap or under 0.25 eV in r²SCAN. A nearly gapless cell's index can be a fifth from the others'.", "check_against_measurements": {"summary": "Against measurements on chalcogenide films and glasses, this method's mean error, and its root-mean-square error in a change, were: density 3% low and 4% (32 cases, and 1 with no value); Young's modulus 14% low and 20% (32 cases); index 7% high and 11% (18 cases); dielectric constant κ 4% high and 24% (8 cases, and 2 with no value); Tauc gap 22% low and 29% (27 cases). Over amorphous materials of all sorts, they were 1% high and 2% for 50 bond lengths, and 1% high and 13% for 53 coordination numbers. Between like materials the Tauc gap did no better than predicting no change. There were too few cases to judge dielectric constant κ. No formation energy or thermal conductivity was compared.", "properties": {"density": {"bar": "met", "least_change_taken_as_resolved": "10%"}, "Young's modulus": {"bar": "missed, with an error in a change of 20%, against a bar of 13% and 44% for predicting no change", "least_change_taken_as_resolved": "22%"}, "refractive index": {"bar": "missed, with an error in a change of 11%, against a bar of 3.5% and 22% for predicting no change", "least_change_taken_as_resolved": "13%"}, "mean bond length": {"bar": "missed, with an error in a change of 2.7% among films, against a bar of 2% and 22% for predicting no change", "least_change_taken_as_resolved": "4%"}, "mean coordination number": {"bar": "missed, with an error in a change of 13% (15% among films), against a bar of 10% and 69% for predicting no change", "least_change_taken_as_resolved": "17%"}}, "failed": {"Tauc gap, between like materials": "an error in a change of 29%, against a bar of 9% and 24% for predicting no change"}}, "atoms_in_the_cell": {"Ge": 6, "S": 17, "Te": 77}, "density_g_per_cm3": 5.122, "youngs_modulus_gpa": 17.625, "mean_coordination": 2.38, "mean_bond_length_angstrom": 2.699, "formation_energy_ev_per_atom": 0.062, "bulk_modulus_gpa": 15.6, "shear_modulus_gpa": 6.718, "failures": [], "structure_from_the_learned_potential": {"cubic_cell_side_angstrom": 14.935, "positions_angstrom": {"Ge": [[0.235, 3.715, 9.689], [4.554, 13.307, 14.402], [1.705, 4.912, 11.911], [4.592, 4.142, 13.638], [7.896, 12.82, 13.512], [4.667, 1.212, 13.668]], "S": [[5.994, 11.7, 13.869], [9.357, 11.396, 12.668], [3.756, 14.435, 12.589], [6.097, 2.671, 12.801], [1.272, 5.731, 9.847], [10.382, 8.052, 0.724], [3.898, 5.378, 11.956], [7.462, 14.448, 12.049], [4.519, 8.851, 10.689], [2.955, 12.524, 0.704], [0.653, 5.836, 13.595], [10.964, 3.03, 13.804], [13.031, 4.183, 9.993], [1.187, 2.772, 11.48], [3.085, 2.631, 14.351], [5.326, 5.357, 0.366], [5.656, 0.11, 0.396]], "Te": [[8.601, 10.585, 1.757], [10.718, 0.446, 3.496], [9.719, 0.162, 11.232], [12.494, 7.768, 14.462], [12.468, 13.396, 6.26], [7.437, 12.197, 8.947], [13.667, 1.252, 1.481], [1.26, 8.221, 2.398], [7.089, 3.317, 9.327], [13.478, 10.014, 11.562], [7.633, 9.667, 7.332], [9.259, 5.838, 0.81], [3.97, 6.273, 3.817], [2.556, 4.681, 5.648], [12.843, 10.633, 14.426], [3.473, 13.269, 5.636], [12.747, 0.929, 10.301], [14.56, 2.136, 4.097], [3.205, 12.099, 8.951], [6.969, 8.368, 13.729], [10.512, 4.473, 11.787], [0.002, 13.628, 13.241], [7.775, 6.8, 6.29], [0.088, 12.387, 2.805], [13.43, 8.021, 2.652], [4.414, 9.641, 1.575], [0.306, 13.396, 5.791], [6.819, 8.551, 2.448], [1.193, 14.01, 8.664], [13.374, 8.472, 5.57], [10.25, 12.674, 9.317], [11.132, 13.24, 13.19], [8.26, 5.729, 13.016], [3.88, 8.533, 13.998], [12.431, 12.482, 2.084], [7.146, 12.643, 2.875], [2.688, 2.18, 4.207], [13.875, 9.729, 8.464], [3.083, 1.345, 8.269], [10.204, 8.869, 10.925], [8.345, 3.081, 6.805], [10.096, 6.525, 4.856], [9.624, 0.693, 7.574], [10.467, 6.624, 9.318], [14.227, 4.859, 3.385], [12.371, 1.404, 7.476], [14.821, 3.758, 14.918], [8.168, 2.775, 0.987], [6.513, 5.25, 4.089], [11.258, 4.442, 6.388], [12.983, 0.676, 13.462], [11.584, 10.876, 5.258], [9.385, 13.831, 0.473], [4.866, 8.79, 6.965], [9.633, 2.988, 3.353], [5.579, 3.398, 1.941], [8.783, 13.799, 4.815], [5.613, 1.58, 4.586], [7.288, 6.168, 10.107], [12.146, 4.502, 0.439], [7.043, 9.037, 11.038], [0.55, 2.555, 7.419], [1.171, 9.475, 14.498], [6.579, 14.322, 7.274], [1.283, 10.48, 11.85], [13.211, 12.931, 10.678], [5.058, 14.632, 9.594], [10.686, 10.09, 7.886], [4.512, 6.96, 9.108], [4.022, 10.721, 4.686], [1.747, 9.581, 8.194], [13.3, 6.67, 9.445], [4.199, 14.505, 3.22], [4.723, 3.958, 7.586], [1.418, 9.421, 5.176], [1.098, 14.541, 0.943], [13.922, 5.536, 6.138]]}}, "structure_relaxed_by_dft": {"cubic_cell_side_angstrom": 15.188, "positions_angstrom": {"Ge": [[0.287, 3.85, 9.858], [4.493, 13.602, 14.533], [1.957, 4.903, 12.02], [4.762, 4.265, 13.885], [7.862, 13.11, 13.703], [4.735, 1.307, 13.922]], "S": [[5.963, 11.989, 14.058], [9.381, 11.726, 12.837], [3.83, 14.849, 12.741], [6.282, 2.727, 13.185], [1.447, 5.794, 9.997], [10.761, 8.513, 0.157], [4.161, 5.347, 12.05], [7.44, 14.733, 12.225], [4.715, 8.943, 10.86], [2.837, 12.702, 0.41], [1.017, 5.774, 13.828], [11.103, 3.146, 14.192], [13.421, 4.461, 10.534], [1.305, 2.806, 11.571], [3.189, 2.793, 14.554], [5.439, 5.471, 0.414], [5.557, 0.104, 0.429]], "Te": [[8.677, 10.677, 1.654], [10.784, 0.286, 3.488], [9.741, 0.232, 11.539], [13.334, 8.402, 14.74], [12.827, 13.637, 6.334], [7.487, 12.37, 8.869], [13.941, 1.302, 1.57], [0.795, 8.124, 2.739], [7.243, 3.4, 9.417], [13.891, 10.423, 11.701], [7.788, 9.841, 7.127], [9.668, 6.42, 0.513], [3.953, 6.272, 4.143], [2.56, 4.486, 5.836], [13.257, 11.342, 14.688], [3.623, 13.338, 5.688], [12.784, 1.121, 10.706], [14.884, 2.043, 4.297], [3.333, 12.482, 9.291], [7.097, 8.656, 13.814], [10.484, 4.199, 12.074], [14.929, 13.98, 13.469], [7.925, 6.951, 6.316], [0.25, 12.682, 2.753], [13.239, 8.046, 2.39], [4.506, 9.647, 1.511], [0.451, 13.653, 5.984], [6.919, 8.695, 2.462], [1.214, 14.175, 8.74], [13.084, 8.201, 5.606], [10.26, 12.716, 9.285], [11.062, 13.6, 13.388], [8.47, 5.849, 13.196], [4.289, 8.668, 14.034], [12.814, 12.464, 2.095], [7.295, 12.788, 2.817], [2.732, 2.057, 4.261], [14.76, 10.249, 8.423], [3.209, 1.447, 8.314], [10.353, 8.901, 11.138], [8.509, 2.952, 6.933], [10.179, 6.18, 4.95], [9.712, 0.53, 7.745], [10.63, 6.71, 9.381], [14.368, 4.7, 3.702], [12.425, 1.397, 7.907], [15.165, 3.867, 15.079], [8.341, 3.034, 1.051], [6.535, 5.388, 4.116], [11.328, 4.22, 6.759], [13.012, 0.773, 13.903], [11.848, 11.15, 5.469], [9.323, 14.09, 0.461], [5.054, 9.324, 6.859], [9.783, 2.878, 3.395], [5.694, 3.473, 1.94], [8.91, 13.862, 4.77], [5.706, 1.497, 4.5], [7.414, 6.268, 10.175], [12.543, 4.764, 0.196], [7.435, 9.219, 11.043], [0.315, 2.597, 7.612], [1.154, 9.128, 15.104], [6.718, 14.614, 7.277], [1.33, 10.441, 12.534], [13.404, 13.37, 10.962], [5.344, 0.166, 9.564], [11.092, 10.305, 8.081], [4.843, 7.188, 9.233], [3.886, 10.769, 4.68], [2.068, 9.912, 9.417], [13.442, 6.732, 9.595], [4.303, 14.602, 3.279], [4.802, 3.906, 7.678], [0.444, 9.322, 5.661], [1.033, 14.77, 0.957], [14.036, 5.541, 6.414]]}}, "run_times": ["melt and quench on a learned NEP in LAMMPS, and an anneal on PET-MAD-S 1.6, 6 runs (100 atoms): 640 to 711 s each on 4 vCPUs (Intel Xeon).", "r²SCAN+rVV10 relaxation in VASP, 6 runs (100 atoms): 978 to 3,726 s each on 16 vCPUs (AMD EPYC, Intel Xeon).", "r²SCAN response to a field in VASP, with no result, 3 runs: 71 to 133 s each on 16 vCPUs (AMD EPYC, Intel Xeon).", "r²SCAN+rVV10 elastic constants in VASP, with no result: 313 s on 16 vCPUs (Intel Xeon).", "HSE06 levels in VASP, 4 runs (100 atoms): 212 to 279 s each on 16 vCPUs (AMD EPYC, Intel Xeon).", "r²SCAN optical spectrum in VASP, 4 runs (100 atoms): 581 to 889 s each on 16 vCPUs (AMD EPYC, Intel Xeon).", "r²SCAN+rVV10 elastic constants in VASP, 5 runs (100 atoms): 1,468 to 3,321 s each on 16 vCPUs (AMD EPYC, Intel Xeon).", "r²SCAN response to a field in VASP (100 atoms): 9,027 s on 16 vCPUs (AMD EPYC)."]}